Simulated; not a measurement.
{"formula": "Au8In2Sn", "space_group": "Immm", "property": "plasma frequency and Fermi velocity", "method": {"name": "r²SCAN", "program": "The DFT code and BoltzTraP2 26.3.1", "known_error": "In our tests on 28 metals, its plasma frequencies missed the measured ones by 13% in the median and were mostly too high, most of all in the magnets Fe and FeSn, at 1.7 and 2.6 times the measured."}, "notes": ["BoltzTraP2 interpolated the bands from 6014 irreducible k-points. The sums over the Fermi surface are at 300 K, without spin–orbit coupling. The plasma frequency is Drude's, unscreened. All electrons are taken to have one mean free path λ, which isn't calculated. Correlations that make electrons heavier are left out."], "values": {"plasma_frequency_eV": 5.59, "rms_fermi_velocity_1e5_m_per_s": 9.12, "resistivity_times_mean_free_path_1e-16_ohm_m2": 15.1, "lowest_plasma_frequency_eV": 5.08, "highest_plasma_frequency_eV": 6.49, "resistivity_times_mean_free_path_along_best_axis_1e-16_ohm_m2": 11.5, "resistivity_times_mean_free_path_along_worst_axis_1e-16_ohm_m2": 18.7}, "structure": {"cell": {"a": 4.083, "b": 8.842, "c": 11.917}, "sites": [["Au", "4g", 0, 0.2499, 0], ["Au", "4i", 0, 0, 0.174], ["Au", "8l", 0, 0.2367, 0.335], ["In", "4j", 0.5, 0, 0.3544], ["Sn", "2b", 0, 0.5, 0.5]], "relaxed_in": "r²SCAN", "starting_structure": "a calculated one from the Alexandria database"}, "ground_state": {"method": "r²SCAN", "program": "dft", "energy_above_hull_meV_per_atom": 36, "magnetic_order": "none"}, "notes_on_the_results": {"notes": ["The plasma frequency is 6.49 eV along a, 5.08 along b and 5.08 along c, with a root mean square of 5.59. On their own k-mesh, these sums have 0.28 states per eV and atom at the Fermi level.", "The resistivity times λ is 11.5 × 10⁻¹⁶ Ω m² along a, 17.0 along c and 18.7 along b, with a harmonic mean of 15.1.", "The remaining notes are on the crystal's structure and ground state.", "The crystal's relaxation began in space group C2/m with 11 atoms in the primitive cell, and ended within 0.03 Å of the higher symmetry of space group Immm."]}, "run_times": {"this_property": ["r²SCAN single point with band energies, 17 runs (11 atoms, 200 k-points): from 15 s (bands at 109 k-points) to 46 s (bands at 859 k-points) on 16 vCPUs (AMD EPYC), summing to 9.6 min.", "BoltzTraP2, band interpolation and Boltzmann transport, 4 runs (11 atoms, 6 bands): from 7 s (109 irreducible k-points) to 22 s (2,032 irreducible k-points) on 4 vCPUs (Intel Xeon), summing to 50 s.", "BoltzTraP2, band interpolation and Boltzmann transport (11 atoms, 6 bands, 6,014 irreducible k-points): 94 s on 32 vCPUs (AMD EPYC).", "Together these used 3.4 vCPU-hours."]}}